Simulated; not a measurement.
{"formula": "Cs2SnSe3", "space_group": "C2/m", "property": "Mössbauer parameters", "of": {"nucleus": "119Sn"}, "method": {"name": "r²SCAN+rVV10", "program": "dft", "known_error": "In our tests its isomer shifts missed 27 measured ones by 0.12 mm/s on average, and its splittings were typically a quarter off, and too large for tin(II)."}, "notes": ["The parameters are for atoms at rest. Velocities are for the γ ray of 23.87 keV. The splitting has the sign of eQVzz, for the excited level's tabulated quadrupole moment Q of −132 mb (Stone, IAEA, INDC(NDS)-0833, 2021).", "The isomer shift is against CaSnO₃ or SnO₂, from the density at the nucleus by a straight line that is fitted to the measured shifts of 27 sites. How well it ranks similar crystals hasn't been tested.", "Spin–orbit coupling is left out, which can move the gradients at and beside Sn. In our tests it moved some heavy elements' by next to nothing, and Bi's in Bi₂Se₃ by over half.", "Where the asymmetry is near 1, the signs and Vzz's axis say little.", "The remaining notes are on the crystal's structure and ground state.", "The gap in r²SCAN+rVV10 is typically 20 to 30% too narrow, by our tests."], "structure": {"cell": {"a": 14.515, "b": 7.469, "c": 10.479, "beta": 123.91}, "sites": [["Cs", "4i", 0.0863, 0, 0.3662], ["Cs", "4i", 0.3054, 0, 0.1792], ["Sn", "4i", 0.3794, 0, 0.8106], ["Se", "4g", 0, 0.2424, 0], ["Se", "4i", 0.1948, 0, 0.7707], ["Se", "4i", 0.3901, 0, 0.5834]], "relaxed_in": "r²SCAN+rVV10", "starting_structure": "a measured one from the Crystallography Open Database"}, "values": {"sites": {"Sn": {"isomer_shift_mm_per_s": 1.51, "quadrupole_splitting_mm_per_s": 1.18, "Vzz_1e21_V_per_m2": -12.9, "asymmetry": 0.81, "Vzz_axis": "at 29° to its shortest bond (to Se)"}}}, "ground_state": {"method": "r²SCAN+rVV10", "program": "dft", "energy_above_hull_meV_per_atom": 0, "magnetic_order": "none"}, "notes_on_the_results": {"notes": ["By Löwdin's projections, Sn's valence shell holds 1.22 s and 2.07 p electrons, of which the p orbital along the axis of Vzz holds 0.73 electrons, and the two across it 0.67 each on average. These counts move charge from anions to cations, so they compare only between sites with like neighbours, and to about 0.03 electron. In our tests an imbalance of under 0.2 electron followed the gradient poorly. In a few test crystals an s electron was worth about +3.6 mm/s of shift, and a p electron −0.4."]}, "run_times": {"this_property": ["r²SCAN+rVV10 single point with electric field gradients (12 atoms, 96 k-points): 16 s on 16 vCPUs (AMD EPYC).", "r²SCAN+rVV10 single point (12 atoms, 96 k-points): 20 s on 16 vCPUs (AMD EPYC).", "Together these used 9.6 vCPU-minutes."]}}